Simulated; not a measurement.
{"formula": "Tl3YPu2S6", "space_group": "C2/m", "property": "refractive index and optical absorption", "method": {"name": "r²SCAN+rVV10 by independent particles, moved to HSE06's gap, without excitons, local fields, phonons or spin–orbit coupling", "program": "dft", "known_error": "We have no test on magnets, and in our tests on 54 other crystals with direct gaps over 1.2 eV, it missed the refractive index measured below the gap by 3% on average."}, "notes": ["Spin–orbit coupling, which is left out, splits a partly filled f shell, and may change the gap and this spectrum markedly.", "The onsets share the error of HSE06's gap. We have no test on such magnets, and in our tests on four magnetic dioxides of actinides HSE06 missed the measured gap by 0.3 eV on average.", "The remaining notes are on the crystal's structure and ground state.", "A partly filled 5f shell has several states in r²SCAN, and a calculation can end in one that is up to 0.1 eV per atom above the lowest, with another gap and another ranking of the magnetic orders.", "r²SCAN puts the filled 5f levels of plutonium too high and the empty ones too low, so the real gap may be much wider than r²SCAN's.", "With spin–orbit coupling a gap in r²SCAN+rVV10 is usually too narrow, so it needn't be nearer the real one than the gap without.", "r²SCAN+rVV10 can choose the wrong magnetic order, or give one to a crystal that really has none."], "caution": "The crystal's structure or ground state is in some doubt; see the notes after the results.", "values": {"refractive_index_at_long_wavelengths": 2.49, "electronic_permittivity": 6.22, "refractive_index_at_589_nm": 2.65, "refractive_index_at_589_nm_by_polarisation": {"perpendicular to the ab plane": 2.58, "along a": 2.66, "along b": 2.7}, "birefringence_at_long_wavelengths": 0.057, "birefringence_at_589_nm": 0.115, "abbe_number": null, "onset_of_direct_absorption_at_1_per_μm_eV": 2.51, "onset_above_band_gap_eV": 0.0, "onset_of_direct_absorption_at_10_per_μm_eV": 3.59, "direct_absorption_at_589_nm_per_μm": 0, "efficiency_of_an_ideal_solar_cell_0.5_μm_thick_by_direct_absorption_percent": 11.8}, "structure": {"cell": {"a": 7.055, "b": 12.207, "c": 7.758, "beta": 107.59}, "sites": [["Tl", "2a", 0, 0, 0], ["Tl", "4g", 0, 0.3325, 0], ["Y", "2d", 0, 0.5, 0.5], ["Pu", "4h", 0, 0.1666, 0.5], ["S", "4i", 0.239, 0, 0.702], ["S", "8j", 0.2313, 0.3358, 0.7009]], "relaxed_in": "r²SCAN+rVV10", "starting_structure": "a calculated one from the Alexandria database"}, "ground_state": {"method": "r²SCAN+rVV10", "program": "dft", "energy_above_hull_meV_per_atom": 0, "magnetic_order": "antiferromagnetic"}, "notes_on_the_results": {"notes": ["Every transition is moved up by 1.63 eV, which makes the least direct gap 2.51 eV, as in HSE06. That is also its band gap.", "The transition across r²SCAN+rVV10's least direct gap is forbidden or nearly so: its Kane energy 2|p|²/m is under 0.01 eV. The first transition at that point whose mean Kane energy is 1 eV or more lies 2.47 eV higher.", "The polarisations' onsets lie close together: their spread, from where one reaches 1 per μm to where all do, is 0.03 eV.", "Up to 10 eV, the mean ε₂, smoothed by 0.1 eV, has peaks of 0.81 at 2.8 eV and 13 at 6.3 eV.", "The mean index rises by 0.1897 from 656 to 486 nm, for an Abbe number of 8.7, which doesn't count, since the crystal absorbs at or near those wavelengths.", "Sunlight (AM1.5G) offers 6.1 mA/cm² above the band gap of 2.51 eV, of which a film 500 nm thick on a mirror, with no reflection at its front, absorbs 5.8. With only the radiative loss of a perfect absorber with that gap, a film's efficiency would be 11.8%. That is as uncertain as the absorption near the edge.", "The shift exceeds the gap that it corrects, so the strength of the absorption near the edge is uncertain. Where that absorption is strong, the index is uncertain too, even at long wavelengths. In a magnet one shift for all transitions is crude, and those within an ion's own shell, which colour many such crystals, are missing. Its magnetic order, with its orbitals, has less symmetry than the given structure, and so adds to any difference between polarisations. Domains, or warmth, would average that part out. With Tl and Pu, spin–orbit coupling could lower the edge by anything from almost nothing to about 1.2 eV, and no value from this spectrum is corrected for that. If p, d or f levels of Tl and Pu form a band edge, spin–orbit coupling mixes them, which can brighten a weak or forbidden transition, though not one that parity forbids. r²SCAN+rVV10 misplaces the f levels of Pu, so the transitions from or to them are unreliable.", "The remaining notes are on the crystal's structure and ground state.", "The ground state's moments on plutonium are the spins alone, without the orbital moments that spin–orbit coupling brings. The real moments on plutonium, and their order, may be quite different, or they may vanish.", "In its magnetic order, a distortion shifts atoms by up to 0.02 Å, which is averaged out in the structure that is given.", "The ground state's band edges weren't searched for again with spin–orbit coupling, so its gap with that may be too wide."]}, "run_times": {"this_property": ["HSE06 single point with band energies, with its SCF unconverged, 2 runs (48 atoms, 4 k-points, bands at 5 k-points, spin-polarised): 12 to 33 min each on 32 vCPUs (Intel Xeon).", "PBEsol+U single point, with its SCF unconverged, 2 runs (48 atoms, 3 k-points, spin-polarised): 8.4 to 8.8 min each on 4 vCPUs (Intel Xeon).", "PBEsol+U single point (48 atoms, 3 k-points, spin-polarised): 6.8 min on 16 vCPUs (Intel Xeon).", "PBEsol+U single point (48 atoms, 3 k-points, spin-polarised): 1.7 min on 4 vCPUs (Intel Xeon).", "PBEsol+U search for the lowest filling of the orbitals (48 atoms, 3 k-points, spin-polarised, light settings): 6.5 min on 16 vCPUs (Intel Xeon).", "HSE06 single point with band energies (48 atoms, 4 k-points, bands at 5 k-points, spin-polarised): 74 min on 32 vCPUs (Intel Xeon).", "r²SCAN+rVV10 single point with independent-particle optics, 2 runs (48 atoms, 48 k-points, spin-polarised): 33 min (1 k-point for the optics, 188 empty bands) and 2.5 h (343 empty bands, k·p interpolation between the k-points) on 32 vCPUs (Intel Xeon).", "Together these used 166 vCPU-hours."]}}